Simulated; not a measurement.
{"title": "On fluorinated α-Al₂O₃(0001), with 15.3 F per nm², one Al atom takes 1 en", "sort": "ligand addition", "process": "A model of a step in thermal atomic layer etching. Materials and reagents are varied systematically, so this pair needn't be a known or workable etch.", "surface": "fluorinated α-Al₂O₃(0001), with 15.3 F per nm². The reacting atom is one of the top Al atoms, chosen for its bonds to F. It starts with 3 O and 3 F as neighbours, of which no F is terminal.", "notation": "Each energy is that of its equation's right side less the left, so it's negative where energy is released. What isn't in square brackets is a gas. en is ethylenediamine.", "series": [{"series": "On fluorides and fluorinated surfaces, a metal atom takes 1 en", "what_changes": "the surface", "here": "fluorinated α-Al₂O₃(0001), with 15.3 F per nm²"}, {"series": "On fluorinated α-Al₂O₃(0001), with 15.3 F per nm², one Al atom takes 1 of a neutral base", "what_changes": "the ligand", "here": "en"}], "method": {"slab": "The slab was cut from the bulk crystal, with 4 Al–O₃–Al layers, of which the lowest is held. Each outer Al and its three O were replaced by three F. Its back has the same ending, which is held too. For this record DFT relaxed all but the 28 held atoms of the slab's 126 (Al₄₂O₄₂F₄₂), in a periodic cell of 12.58 by 12.58 Å at 120° (1.37 nm²) that is 25 Å high.", "dft": "Plane-wave PAW DFT in our DFT code, with a cutoff of 570 eV (around which the plane waves fade out), the Γ point alone, Gaussian smearing of 0.02 eV and a dipole correction. Each gas is one molecule in a box, at the same cutoff. Structures were converged on r²SCAN+rVV10's own forces, to 0.03 eV/Å unless a doubt says otherwise, by our optimiser, in which a learned potential only chooses the next point. Each energy is then a single point with a search for lower electronic states, magnetic ones included. The values in HSE06-D3(BJ), rev-vdW-DF2, RPBE and ωB97M-V are such single points on r²SCAN+rVV10's structures, and not those methods' own minima or saddles. RPBE has no dispersion term, so can put a state that dispersion binds, as it does a large adsorbed molecule, far too high.", "search": "Each changed surface was searched with the potential PET-MAD-S 1.6, learned from r²SCAN without spin, with D3(BJ) added, in 144 to 480 relaxations from random starts, short hot dynamics, ligands placed anew and hops of anions. Only forms in which every ligand is whole and bonded to the reacting atom, and no other metal atom has moved by over 1.6 Å, were counted. Those counts include a deeper search, from new starts and with more moves of anions, for the surface without its Al atom and 3 F. The vacancy was also searched without the limit on moves, which gained 0.1 eV at most. Molecules' shapes and spins were searched with the learned potential OrbMol-v2. DFT relaxed the lowest one or few of each, and its own lowest is given. A lower form may exist."}, "known_errors": ["This sort of step hasn't been checked against measurements on surfaces.", "A search with twice the effort and another seed led DFT to a form of one of the changed surfaces over 0.1 eV lower in 11 of 46 repeated cases (by up to 1.33 eV). Those repeats were made without any deeper search. On halides, slabs with 1.5 to 2.1 times the atoms changed 12 cases' energies by 0.076 eV on average (2.1% of their mean size), and by at most 0.22. VASP, on the same structures and where it found the same total moments, changed 26 cases' energies by 0.035 eV on average (1.3% of their mean size), and by at most 0.18. A finer k-mesh changed 24 cases' energies by 0.007 eV on average (0.2% of their mean size), and by at most 0.08.", "With two or more ligands on the atom, one search alone can miss a far lower form. ", "Molecules and crystals passed our check of the changes between like cases, against measured or tabulated enthalpies, which include the vibrations that these energies lack. r²SCAN+rVV10's mean errors, with their shares of the enthalpies' mean size, were 0.17 eV (5%) for 19 sublimations of halides, 0.10 eV (9%) for 13 gaseous dimers and adducts, 0.31 eV (33%) for 9 gas reactions that each exchange two to four F for Cl (half of it from InF₃ alone) and 0.33 eV (35%) for 4 reactions that form gaseous acetylacetonates. In the first two groups its values mostly lie above the enthalpies. On r²SCAN+rVV10's structures the four shares were 4, 8, 50 and 52% in HSE06-D3(BJ); 11, 10, 39 and 46% in rev-vdW-DF2; 43, 42, 41 and 53% in RPBE; 4, 5, 35 and 24% in ωB97M-V.", "Energies are electronic ones, extrapolated to no smearing, with no zero-point, thermal or entropy terms and no spin–orbit coupling. They hold for this slab and coverage, and the slab's size wasn't varied for this case.", "These are differences between minima. No barrier was calculated, nor any decomposition of the ligands, and each gas is the one written molecule, though some would condense or form larger ones."], "doubts": ["Its metal atoms are sixfold, under a closed layer of bridging F, so it's probably far less reactive than a rough fluorinated surface."], "values": [{"quantity": "energy to take up the last ligand", "definition": "[the starting surface] + en → [the surface with 1 en on its Al atom]", "eV": {"r²SCAN+rVV10": -0.61, "HSE06-D3(BJ)": -0.52, "rev-vdW-DF2": -0.64, "RPBE": 0.02, "ωB97M-V": -0.68}, "agreement": "The 4 methods with dispersion agree on the sign, and span 0.16 eV, or 26% of r²SCAN+rVV10's value."}, {"quantity": "energy for the atom to leave with its ligands", "definition": "[the surface with 1 en on its Al atom] → [the surface without its Al atom and 3 F] + AlF₃(en)", "eV": {"r²SCAN+rVV10": 3.28, "HSE06-D3(BJ)": 3.03, "rev-vdW-DF2": 2.69, "RPBE": 0.9, "ωB97M-V": 3.24}, "agreement": "The 4 methods with dispersion agree on the sign, and span 0.59 eV, or 18% of r²SCAN+rVV10's value. RPBE, without dispersion, has the same sign as r²SCAN+rVV10."}, {"quantity": "energy for the atom to leave as its plain halide", "definition": "[the starting surface] → [the surface without its Al atom and 3 F] + AlF₃", "eV": {"r²SCAN+rVV10": 4.86, "HSE06-D3(BJ)": 4.6, "rev-vdW-DF2": 4.01, "RPBE": 2.45, "ωB97M-V": 4.67}, "agreement": "The 4 methods with dispersion agree on the sign, and span 0.85 eV, or 17% of r²SCAN+rVV10's value. RPBE, without dispersion, has the same sign as r²SCAN+rVV10."}, {"quantity": "energy of the whole removal from this site", "definition": "[the starting surface] + en → [the surface without its Al atom and 3 F] + AlF₃(en)", "eV": {"r²SCAN+rVV10": 2.66, "HSE06-D3(BJ)": 2.51, "rev-vdW-DF2": 2.06, "RPBE": 0.91, "ωB97M-V": 2.57}, "agreement": "The 4 methods with dispersion agree on the sign, and span 0.60 eV, or 23% of r²SCAN+rVV10's value. RPBE, without dispersion, has the same sign as r²SCAN+rVV10."}], "notes": ["With 1 en, the Al atom has moved 1.6 Å from its site, and is already partly removed."], "states": {"about": "All of these are r²SCAN+rVV10's, unless a key names another method. An atom's number is its place in the cell, and a bonded neighbour is any atom within about 1.3 times the sum of the covalent radii. A slab's gap and edges are those of the whole thin slab at its k-points, surface states and underside included, so they aren't the material's own. Where a molecule has no bound empty level, its LUMO is a state of its box. The dipole is the whole cell's, and is positive where its positive end is on top. Numbers differ from state to state. Positions are those of the reacting atom, its ligands and their bonded neighbours, or of the atoms around a vacancy, with the vacuum along +z.", "each": [{"state": "the starting surface", "formula": "Al₄₂O₄₂F₄₂", "bonded_neighbours_Å": {"Al104": "F113 1.76, F116 1.76, F120 1.76, O79 1.92, O74 1.92, O73 1.92"}, "bonds_that_tie_it_to_the_surface_Å": {"Al104": [1.76, 1.76, 1.76, 1.92, 1.92, 1.92]}, "bader_charges_e": {"Al104": 2.62}, "gap_eV": {"r²SCAN+rVV10": 7.71, "HSE06-D3(BJ)": 8.7}, "band_edges_from_the_vacuum_eV": {"r²SCAN+rVV10": {"highest_filled": -9.32, "lowest_empty": -1.61}, "HSE06-D3(BJ)": {"highest_filled": -10.19, "lowest_empty": -1.5}}, "dipole_e_Å": -0.04, "positions_Å": "O73 1.11 0.96 10.24; O74 0.28 -1.44 10.24; O79 -1.39 0.48 10.24; Al104 0.00 0.00 11.48; F113 1.52 -0.31 12.31; F116 -1.03 -1.15 12.31; F120 -0.49 1.47 12.31"}, {"state": "the surface with 1 en on its Al atom", "formula": "Al₄₂C₂H₈N₂O₄₂F₄₂", "other_starts_relaxed_by_dft_lie_higher_by_eV": [0.27], "bonded_neighbours_Å": {"Al104": "F116 1.70, F113 1.72, F120 1.72, N130 2.02, N127 2.04"}, "bonds_that_tie_it_to_the_surface_Å": {"Al104": [1.7, 1.72, 1.72]}, "ligands'_bonds_to_metal_atoms_Å": ["en: N127–Al104 2.04, N130–Al104 2.02"], "rise_from_its_starting_place_Å": 1.58, "bader_charges_e": {"Al104": 2.6, "N127": -1.23, "N130": -1.24, "sum over the ligands": 0.12}, "gap_eV": {"r²SCAN+rVV10": 5.18, "HSE06-D3(BJ)": 5.84}, "band_edges_from_the_vacuum_eV": {"r²SCAN+rVV10": {"highest_filled": -5.62, "lowest_empty": -0.44}, "HSE06-D3(BJ)": {"highest_filled": -6.52, "lowest_empty": -0.68}}, "dipole_e_Å": 2.28, "positions_Å": "Al104 -0.08 -0.06 13.06; F113 1.50 -0.28 12.43; F116 -1.16 -1.18 12.35; F120 -0.40 1.49 12.39; N127 -1.43 0.43 14.51; C128 -1.28 -0.37 15.74; C129 -0.64 -1.70 15.34; N130 0.51 -1.38 14.47; H131 -1.46 1.43 14.70; H132 -2.31 0.24 14.03; H133 -2.23 -0.53 16.24; H134 -0.62 0.17 16.41; H135 -1.34 -2.29 14.74; H136 -0.36 -2.28 16.22; H137 1.32 -1.09 15.02; H138 0.80 -2.19 13.93"}, {"state": "en", "formula": "C₂H₈N₂", "other_starts_relaxed_by_dft_lie_higher_by_eV": [0.15], "bader_charges_e": {"N4": -1.04}}, {"state": "the surface without its Al atom and 3 F", "formula": "Al₄₁O₄₂F₃₉", "bonded_neighbours_Å": {"O74": "Al96 1.75, Al70 1.79, Al62 1.88", "O79": "Al92 1.75, Al69 1.79, Al62 1.88", "O73": "Al95 1.75, Al67 1.79, Al62 1.88", "Al96": "O74 1.75, O78 1.82, O83 1.86, F112 1.85, F118 1.86", "Al92": "O79 1.75, O76 1.82, O82 1.86, F106 1.85, F116 1.86", "Al95": "O73 1.75, O81 1.82, O88 1.86, F115 1.85, F111 1.86", "F116": "Al103 1.78, Al92 1.86", "F111": "Al99 1.78, Al95 1.86"}, "gap_eV": {"r²SCAN+rVV10": 6.72, "HSE06-D3(BJ)": 7.78}, "dipole_e_Å": 0.28, "positions_Å": "O73 7.45 11.89 10.23; O74 6.58 9.39 10.23; O79 4.84 11.39 10.23; Al92 4.46 12.93 10.98; Al95 8.96 11.46 10.98; Al96 5.44 8.29 10.98; F111 8.82 12.80 12.26; F116 3.37 12.13 12.26"}, {"state": "AlF₃(en)", "formula": "AlC₂H₈N₂F₃", "bonded_neighbours_Å": {"Al1": "F4 1.68, F3 1.68, F2 1.69, N8 2.06, N5 2.20"}, "bader_charges_e": {"Al1": 2.6, "F2": -0.89, "F3": -0.89, "F4": -0.89, "N5": -1.14, "N8": -1.19}, "homo_lumo_gap_eV": {"r²SCAN+rVV10": 6.56, "HSE06-D3(BJ)": 7.14}, "positions_Å": "Al1 7.04 8.49 7.87; F2 6.14 7.37 6.98; F3 6.93 9.92 6.99; F4 6.49 8.28 9.45; N5 8.71 9.52 8.86; C6 9.95 9.27 8.13; C7 9.98 7.78 7.81; N8 8.68 7.45 7.20; H9 8.76 9.23 9.83; H10 8.45 10.50 8.84; H11 9.91 9.84 7.20; H12 10.86 9.56 8.67; H13 10.82 7.52 7.17; H14 10.06 7.21 8.73; H15 8.45 6.46 7.27; H16 8.67 7.66 6.20"}, {"state": "AlF₃", "formula": "AlF₃", "bonded_neighbours_Å": {"Al1": "F4 1.63, F3 1.63, F2 1.63"}, "bader_charges_e": {"Al1": 2.6, "F4": -0.87}}]}, "run_times": ["r²SCAN+rVV10 relaxation in our DFT code, with the learned potential PET-MAD choosing the steps, 5 runs (122 to 138 atoms): 31 to 98 s each on 16 vCPUs (AMD EPYC, Intel Xeon).", "r²SCAN+rVV10 single point in our DFT code, with a search for lower electronic states, 5 runs (122 to 138 atoms): 44 to 105 s each on 16 vCPUs (AMD EPYC, Intel Xeon).", "search for low forms with the learned potential PET-MAD and D3(BJ), 5 runs (122 to 138 atoms): 1,740 to 4,270 s each on 16 vCPUs (AMD EPYC, Intel Xeon).", "search for low forms with the learned potential PET-MAD and D3(BJ) (126 atoms): 1,660 s on 32 vCPUs (Intel Xeon).", "rev-vdW-DF2 single point in our DFT code, with a search for lower electronic states, 4 runs (122 to 138 atoms): 33 to 134 s each on 16 vCPUs (AMD EPYC, Intel Xeon).", "RPBE single point in our DFT code, with a search for lower electronic states, 4 runs (122 to 138 atoms): 27 to 43 s each on 16 vCPUs (AMD EPYC).", "HSE06-D3(BJ) single point in our DFT code, with a search for lower electronic states, 3 runs (122 to 126 atoms): 11 to 13 s each on one H200.", "ωB97M-V single point in our DFT code, with a search for lower electronic states, 3 runs (122 to 126 atoms): 25 to 26 s each on one H200.", "HSE06-D3(BJ) single point in our DFT code, with a search for lower electronic states (138 atoms): 16 s on one H100.", "ωB97M-V single point in our DFT code, with a search for lower electronic states (138 atoms): 25 s on one H100.", "search for a molecule's low forms with the learned potential OrbMol-v2, 3 runs (4 to 16 atoms): 21 to 38 s each on 8 vCPUs (AMD EPYC, Intel Xeon).", "r²SCAN+rVV10 relaxation of a molecule in our DFT code, with the learned potential OrbMol-v2 choosing the steps, 4 runs (4 to 16 atoms): 13 to 33 s each on 16 vCPUs (AMD EPYC).", "r²SCAN+rVV10 single point of a molecule in our DFT code, with a search for lower electronic states, 4 runs (4 to 16 atoms): 29 to 108 s each on 8 vCPUs (AMD EPYC, Intel Xeon).", "rev-vdW-DF2 single point of a molecule in our DFT code, with a search for lower electronic states, 3 runs (4 to 16 atoms): 18 to 65 s each on 8 vCPUs (AMD EPYC, Intel Xeon).", "RPBE single point of a molecule in our DFT code, with a search for lower electronic states, 3 runs (4 to 16 atoms): 10 to 38 s each on 8 vCPUs (AMD EPYC, Intel Xeon).", "HSE06-D3(BJ) single point of a molecule in our DFT code, with a search for lower electronic states, 2 runs (4 to 12 atoms): 20 to 32 s each on 8 vCPUs (AMD EPYC).", "ωB97M-V single point of a molecule in our DFT code, with a search for lower electronic states, 2 runs (4 to 12 atoms): 63 to 86 s each on 8 vCPUs (AMD EPYC).", "HSE06-D3(BJ) single point of a molecule in our DFT code, with a search for lower electronic states (16 atoms): 13 s on one H100.", "ωB97M-V single point of a molecule in our DFT code, with a search for lower electronic states (16 atoms): 17 s on one H100."]}